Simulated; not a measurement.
{"property": "XPS core-level shifts at a defect", "host": "cuprite Cu₂O", "formula": "Cu2O", "space_group": "Pn-3m", "defect": "Mg on a site of Cu next to Na on a site of Cu", "symbol": "Mg_Cu–Na_Cu(+1)", "charge": 1, "series": ["Core-level shifts of Mg in cuprite Cu₂O", "Core-level shifts of Na in cuprite Cu₂O", "Core-level shifts of the host's atoms around a guest on a site of Cu next to Na on a site of Cu in cuprite Cu₂O"], "method": "Every value is calculated by DFT, and not measured, in the plane-wave PAW program VASP 6.6.1. The cell has 120 sites, on a lattice from r²SCAN in our DFT code, with one mean-value k-point, a cutoff of 410 eV, a finer grid for the density than usual and the PAW files Cu, Mg_GW, Na_pv and O. The start is the lowest state of this charge in an earlier search of many sites, shapes and spins, in r²SCAN and HSE06. Its relaxation is in the meta-GGA r²SCAN, as a closed shell. That state's bonds, charges and core levels are used to choose at most three atoms, within 5.5 Å of the defect. On that structure, r²SCAN, the screened hybrid HSE06 and the GGA PBEsol give each one's binding energy as the difference of two total energies (ΔSCF), without and with a whole core hole. Its electron leaves the cell, the valence electrons relax, and the atoms and the other core electrons are held. The hole has no spin, and there is no spin–orbit coupling. Such an energy holds a constant of the PAW file, so only its shift is given, from a reference in the same supercell. Our own code aligns each cell with the perfect one by its far atoms' core levels, and takes out the potential of a charged defect's images, as Kumagai and Oba's point charges (Phys. Rev. B 89, 195205) in the crystal's calculated static permittivity. Bader charges are from critic2, with the smooth valence density summed in the whole density's basins, so they can differ from all-electron ones. The warm-ups start from neutral atoms' density, which in a charged cell draws a harmless warning from VASP's mixer (BRMIX).", "definitions": "A positive shift is to a higher binding energy. It's that between two peaks of one sample, with one Fermi level, in the limit of few defects. A defect that moves the Fermi level also moves all the peaks together, which isn't counted. A charged defect's own potential is counted, with no screening by free carriers or by a nearby defect of the other sign. The initial-state part is from the Kohn–Sham core level in the ground state, and the screening part is the rest, which is negative where the electrons screen the hole better than at the reference. The final state is the one that an SCF with a closed shell reached, and there are no satellites, widths or intensities. Few atoms lie beside a dilute defect, so a shift doesn't show that its peak could be seen. A small v is a vacancy.", "lab_check": "This method missed its lab check, whose mark was a mean miss of 25%. On 36 shifts of a host's atom with one or two known bonds changed, r²SCAN's mean miss was 0.63 eV, or 56% of the measured shifts' mean size (59% in HSE06 and 52% in PBEsol). Of the 34 that were measured at 0.3 eV or more, it gave 33 the right sign and 1 almost no shift, but it gave the smaller shift of Si–H in silicon the wrong sign. All are lines of O, C, Si, Ge or As, so no metal's line was checked, and none was measured at a lone defect in a bulk crystal. They are of the same bond at a surface, at an interface or in a film, where its strain, screening and charge differ. Our shift was too large in 13 of the 14 where our defect was charged (mostly O–H), and too small in 15 of the 22 where it was neutral. On 6 shifts between two forms of a guest, mostly in heavily doped or implanted samples, r²SCAN's mean miss was 2.55 eV (89%), with every sign right. Most of that miss is from two shifts in SiO₂ between forms of opposite charge, which it made about 2.5 times too large.", "known_error": "In our tests in r²SCAN, a cell about twice as large moved 35 shifts at 16 charged defects by a mean 0.02 eV (1.5% of their mean size) and at most 0.08, and 12 shifts at 6 neutral ones by a mean 0.04 eV (6%) and at most 0.15, at a deep defect in silicon. A cutoff of 600 eV with harder PAW files for the light elements moved 20 shifts by a mean 0.01 eV (0.7%). Like atoms' core levels in the perfect cells differ by up to 0.04 eV, and mostly by under 0.01, so a shift of under 0.1 eV means little. Searching 61 defects again, with three times the random moves, found a lower state at 7 of their 183 stable charges (4%).", "notes": ["In our test on one pair of gas molecules, the frozen core of this PAW file for Mg made the Mg 2p shift 13% larger than all-electron ΔSCF's in PySCF."], "lines": [{"line": "Mg 2p", "atom": "Mg1", "which": "the defect's own Mg", "neighbours_in_r²SCAN": "4 O at 1.96 to 2.07 Å", "Bader_charge_in_r²SCAN_e": 1.68, "against": "the line of Mg_Cu(+1) in the same crystal", "shift_eV": {"r²SCAN": -0.12, "HSE06": -0.14, "PBEsol": -0.11}, "agreement_between_methods": "The three methods agree on the sign. They span 0.03 eV, or 24% of their mean size.", "parts_in_r²SCAN_eV": {"initial_state": -0.12, "screening": 0.0}, "alignment_and_images_included_in_r²SCAN_eV": -0.04, "reference_sites_in_r²SCAN": [{"neighbours": "4 O at 1.94 to 2.09 Å", "Bader_charge_e": 1.68}]}, {"line": "Na 1s", "atom": "Na2", "which": "the defect's own Na", "neighbours_in_r²SCAN": "4 O at 2.23 to 2.32 Å and 5 Cu at 2.57 to 2.85 Å", "Bader_charge_in_r²SCAN_e": 0.84, "against": "the line of Na_Cu(0) in the same crystal", "shift_eV": {"r²SCAN": 0.61, "HSE06": 0.53, "PBEsol": 0.57}, "agreement_between_methods": "The three methods agree on the sign. They span 0.08 eV, or 14% of their mean size.", "parts_in_r²SCAN_eV": {"initial_state": 0.64, "screening": -0.03}, "alignment_and_images_included_in_r²SCAN_eV": 0.39, "reference_sites_in_r²SCAN": [{"neighbours": "2 O at 2.10 Å", "Bader_charge_e": 0.84}]}, {"line": "Cu 2p", "atom": "Cu9", "which": "the Cu whose bonds the defect changes most, or one of several such, which is on or near a site of its own, 2.6 Å from the nearest part of the defect", "neighbours_in_r²SCAN": "2 O at 1.98 to 1.99 Å, 1 Cu at 2.37 Å and 1 Na at 2.57 Å", "Bader_charge_in_r²SCAN_e": 0.46, "against": "the line of Cu in the perfect crystal", "shift_eV": {"r²SCAN": 0.27, "HSE06": 0.33, "PBEsol": 0.27}, "agreement_between_methods": "The three methods agree on the sign. They span 0.06 eV, or 21% of their mean size.", "parts_in_r²SCAN_eV": {"initial_state": -0.17, "screening": 0.44}, "alignment_and_images_included_in_r²SCAN_eV": 0.31, "reference_sites_in_r²SCAN": [{"neighbours": "2 O at 1.84 Å", "Bader_charge_e": 0.55}]}], "structure_in_r²SCAN": {"shape": "One Mg lies between the sites, with 4 O at 1.96 to 2.07 Å. One Na lies between the sites, with 4 O at 2.23 to 2.32 Å and 5 Cu at 2.57 to 2.85 Å. A 2-fold site of Cu is empty, 1.64 Å from the Mg and 1.31 Å from the Na. A 2-fold site of Cu is empty, 1.36 Å from the Mg and 4.31 Å from the Na. The two empty sites are 3.00 Å apart. Those two atoms are 2.95 Å apart. Of the host's other atoms, these have drawn together: Cu–Cu from 3.00 to 2.37 Å.", "largest_force_eV_per_Å": 0.03, "triplet_above_the_closed_shell_at_this_structure_and_k_point_eV": 0.95, "nearest_and_most_shifted_atoms": {"columns": "atom, x, y and z (Å from the defect's middle), Bader charge (e), and initial-state shift (eV; Cu 2p, Mg 2p, Na 1s and O 1s) from its own site in the perfect crystal, or for one of the defect's own atoms from its reference", "rows": ["Mg1 0.562 0.022 -0.579 +1.68 -0.12", "Na2 -1.519 -0.016 1.512 +0.84 +0.64", "O3 0.458 0.987 1.254 -1.24 +0.19", "O4 -1.248 -0.983 -0.474 -1.24 +0.20", "O5 2.251 -0.961 -0.465 -1.21 -0.04", "O6 0.483 0.993 -2.289 -1.21 -0.02", "O7 -1.602 -0.998 3.600 -1.13 +0.38", "O8 -3.582 1.024 1.683 -1.13 +0.32", "Cu9 -3.273 0.040 3.388 +0.46 -0.17", "Cu10 3.419 -1.970 -1.492 +0.56 +0.31", "Cu11 -0.317 2.216 2.521 +0.52 +0.37", "Cu12 -2.506 -2.240 0.272 +0.52 +0.39", "Cu13 1.505 2.047 -3.429 +0.56 +0.28", "Cu14 -0.672 2.309 -1.646 +0.51 +0.47", "Cu15 1.615 2.324 0.653 +0.51 +0.57", "Cu16 -0.626 -2.326 -1.609 +0.51 +0.58", "Cu17 -2.592 -2.047 4.777 +0.55 +0.56", "Cu18 -4.731 2.082 2.705 +0.55 +0.51", "Cu19 3.517 -4.189 -3.462 +0.56 +0.73", "Cu20 1.589 4.203 2.724 +0.55 +0.52", "Cu21 -2.708 -4.268 -1.573 +0.56 +0.50"]}, "references": {"Mg_Cu(+1)": "One Mg lies between the sites, with 4 O at 1.94 to 2.09 Å. A 2-fold site of Cu is empty, 1.19 Å from the Mg. Of the host's other atoms, these have drawn together: Cu–Cu from 3.00 to 2.49 Å, Cu–Cu from 3.00 to 2.32 Å and Cu–Cu from 3.00 to 2.49 Å.", "Na_Cu(0)": "One Na lies on a 2-fold site of Cu, with 2 O at 2.10 Å."}, "primitive_cell_Å": ["4.2470 0.0000 0.0000", "0.0000 4.2470 0.0000", "0.0000 0.0000 4.2470"], "supercell_matrix": [[-2, 1, 2], [2, -2, 1], [2, 1, 2]], "nearest_image_Å": 12.7}, "run_times": ["r²SCAN relaxation in VASP, with core levels and a triplet's single point, 3 runs (120 atoms): 956 to 1,773 s each on 16 vCPUs (AMD EPYC, Intel Xeon).", "r²SCAN relaxation of the perfect cell in VASP, with core levels (120 atoms): 454 s on 16 vCPUs (AMD EPYC).", "r²SCAN single point in VASP, and its Bader charges in critic2, 4 runs (120 atoms): 458 to 700 s each on 16 vCPUs (AMD EPYC, Intel Xeon).", "r²SCAN single points without a core hole and with each, in VASP, from a semilocal warm-up, 5 runs (120 atoms): 548 to 1,049 s each on 16 vCPUs (AMD EPYC, Intel Xeon).", "HSE06 single point without a core hole, in VASP, from a semilocal warm-up, 4 runs (120 atoms): 1,440 to 2,066 s each on 16 vCPUs (AMD EPYC).", "HSE06 single point with a core hole, in VASP, from a semilocal warm-up, 7 runs (120 atoms): 1,105 to 2,310 s each on 16 vCPUs (AMD EPYC, Intel Xeon).", "PBEsol single points without a core hole and with each, in VASP, from a semilocal warm-up, 5 runs (120 atoms): 308 to 609 s each on 16 vCPUs (AMD EPYC, Intel Xeon).", "PBEsol single point without a core hole, in VASP, from a semilocal warm-up (120 atoms): 175 s on 16 vCPUs (AMD EPYC)."]}